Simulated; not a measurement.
{"formula": "Y6IrO12", "space_group": "R-3", "property": "relaxed structure and formation energy", "method": {"name": "r²SCAN", "program": "dft", "known_error": "On oxides and halides in our tests, it missed measured formation enthalpies by 0.07 eV per atom and volumes by 1% on average. Its competing phases and elements may have used any of our builds. Put on one zero, their energies agreed within 0.13 meV per atom in nine of ten, but about one magnetic run in fifty ended in another state."}, "notes": ["A learned potential took the relaxation's first steps, and DFT finished it. No distortion of lower symmetry was looked for, except any that an order of spins or orbitals brings, so the crystal may be unstable against one.", "The values with spin–orbit coupling rest on a further run, with no atom moved and the spins started along c. All the others leave it out.", "The hull is built from a list of measured and predicted phases of these elements, in the same method. Most of those were relaxed by a learned potential and then loosely by DFT, which in a few left the potential's cell as it was.", "In our tests the cohesive energies of 22 transition metals missed by 0.4 eV per atom on average, and a compound carries its elements' errors in proportion.", "A label such as O1 counts that element's sites, in the structure's order.", "The formation energy is relative to hcp Y (ferromagnetic in r²SCAN, unlike the real metal; the moments lower that metal by about 40 meV per Y atom), fcc Ir and O₂ molecules.", "Our list of phases has no other structure of this formula, so none was compared.", "Its gap is called direct or indirect in the zone of the magnetic cell, which is twice as large as the crystal's primitive cell and folds its bands.", "With spin–orbit coupling a gap in r²SCAN is usually too narrow, so it needn't be nearer the real one than the gap without.", "The magnetic orders were compared without spin–orbit coupling, which is strong on Ir, and can change which is lowest.", "r²SCAN can choose the wrong magnetic order, or give one to a crystal that really has none."], "caution": "Some of these results are doubtful; see the notes after them.", "structure": {"cell": {"a": 9.755, "c": 9.324}, "sites": [["Y", "18f", 0.0427, 0.2547, 0.6443], ["Ir", "3a", 0, 0, 0], ["O", "18f", 0.0325, 0.2241, 0.401], ["O", "18f", 0.0414, 0.1859, 0.8892]], "relaxed_in": "r²SCAN", "before_relaxation": {"source": "a calculated one from the Alexandria database", "space_group": "R-3", "cell": {"a": 9.853, "c": 9.415}, "sites": [["Y", "18f", 0.0422, 0.2545, 0.6439], ["Ir", "3a", 0, 0, 0], ["O", "18f", 0.0324, 0.2237, 0.4009], ["O", "18f", 0.04, 0.1863, 0.8889]]}}, "values": {"formation_energy_eV_per_atom": -3.258, "energy_above_hull_meV_per_atom": 0, "cohesive_energy_eV_per_atom": 6.73, "band_gap_eV": 1.07, "gap_is_direct": true, "least_direct_gap_eV": 1.07, "density_g_per_cm3": 5.95, "volume_Å3_per_atom": 13.48, "magnetic_order": "antiferromagnetic", "kind_of_order_is_decided_in_this_method": true, "net_moment_μB_per_formula_unit": 0.0, "formation_energy_with_spin_orbit_eV_per_atom": -3.263, "band_gap_with_spin_orbit_eV": 0.9, "dimensions_of_bonding": 3, "is_polar": false, "nearest_neighbours_Å": {"Ir–O": 1.95, "Y–O": 2.19}, "neighbours": {"Y": "7 O at 2.19 to 2.64 Å", "Ir": "6 O at 1.95 Å [IrO₆ octahedron, angles 86 to 94°]", "O1": "4 Y at 2.19 to 2.28 Å", "O2": "1 Ir at 1.95 Å and 3 Y (1 at 2.38, 1 at 2.42 and 1 at 2.64 Å)"}, "shortest_distances_of_other_pairs_Å": {"Y–Y": 3.54, "Y–Ir": 3.58}, "lowest_mixture_of_other_formulas": [{"formula": "Y3IrO7", "space_group": "Cmcm", "share_of_atoms": 0.579, "formation_energy_eV_per_atom": -2.945, "structure_is_from": "Alexandria"}, {"formula": "Y2O3", "space_group": "Ia-3", "share_of_atoms": 0.395, "formation_energy_eV_per_atom": -3.871, "structure_is_from": "the Materials Project"}, {"formula": "O2", "space_group": "C2/m", "share_of_atoms": 0.026, "formation_energy_eV_per_atom": -0.028, "structure_is_from": "the Materials Project"}], "energy_above_that_mixture_meV_per_atom": -24}, "notes_on_the_results": {"notes": ["Through its 7 O, Y shares edges with 8 Y and 1 Ir, and corners with 2 Y and 1 Ir. Through its 6 O, Ir shares edges with 6 Y, and corners with 6 Y.", "The relaxed crystal is itself among the listed phases, one from Alexandria.", "Its band edges weren't searched for again with spin–orbit coupling, so its gap with that may be too wide.", "Without a U, the gap in r²SCAN of a compound with moments on an open d shell can be several times too narrow."]}, "run_times": {"relaxation_and_ground_state": ["The learned potential PET-MAD, first guess at the structure, which DFT may not use (19 atoms): 15 s on 4 vCPUs (AMD EPYC).", "r²SCAN single point, 4 runs (19 atoms): from 8 s (54 k-points, light settings) to 14 s (4×4×4 k-mesh, spin-polarised, light settings) on 4 vCPUs (AMD EPYC), summing to 48 s.", "r²SCAN single point, 5 runs (spin-polarised): from 8 s (38 atoms, 3×3×3 k-mesh, light settings) to 35 s (38 atoms, 80 k-points) on 16 vCPUs (AMD EPYC), summing to 90 s.", "r²SCAN relaxation (19 atoms, 100 k-points, spin-polarised, 5 steps): 17 s on 16 vCPUs (AMD EPYC).", "r²SCAN single point with band energies, 3 runs (38 atoms, spin-polarised): from 17 s (18 k-points, bands at 9 k-points) to 97 s (80 k-points, bands at 107 k-points) on 16 vCPUs (AMD EPYC), summing to 3.0 min.", "r²SCAN+SOC single point with band energies (38 atoms, 18 k-points, bands at 9 k-points): 4.6 min on 16 vCPUs (AMD EPYC).", "Together these used 2.6 vCPU-hours."]}}